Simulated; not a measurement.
{"formula": "Dy3Ga5O12", "space_group": "Ia-3d", "property": "the electronic and static permittivities, Born charges and optical vibrations at Γ", "method": {"name": "the dielectric response, starting from the crystal as relaxed in HSE06+D3", "program": "Our DFT code and perhaps", "run_in": "HSE06", "as_run": ["Our DFT code calculated the response to a field by perturbation theory in HSE06, for the relaxed crystal."], "by_quantity": ["birefringence: HSE06, of the electrons alone, at long wavelengths; in size", "refractive index: HSE06, of the electrons alone, at long wavelengths"], "in_general": "Perturbation theory gives the electronic permittivity and, except in most magnets, the Born charges. Where it can't take the ground state's functional, another stands in. Harmonic vibrations give the ions' part. Against measurements, r²SCAN's electronic permittivity was typically 5% off (HSE06's 2%), at worst 31% high or 66% low, and the top frequency 3%. Across 120 crystals, r²SCAN's static permittivity was typically 4% off below 20, and 21% above. Our DFT code gives the electrons' response and force constants. A repeat uses VASP. Our own scripts take slopes where runs give only forces or Berry phases, impose symmetry and sum rules, find the modes, and apply Gonze and Lee's formulas.", "caveats": ["Our PAW files hold the 4f electrons of Dy in the core, as those of a trivalent ion, so its 4f moments and levels are left out unless a method treats that shell by name."]}, "structure": {"cell": {"a": 12.18}, "sites": [["Dy", "24c", 0.125, 0, 0.25], ["Ga", "16a", 0, 0, 0], ["Ga", "24d", 0.375, 0, 0.25], ["O", "96h", 0.0277, 0.0562, 0.6499]], "relaxed_in": "HSE06+D3", "starting_structure": "a measured one from the Crystallography Open Database"}, "values": {"electronic_permittivity": 3.67, "static_permittivity": null, "refractive_index": 1.915, "birefringence": 0, "lowest_optical_vibration_at_Γ_in_cm⁻¹": null, "highest_vibration_at_Γ_without_the_longitudinal_shift_in_cm⁻¹": null, "highest_vibration_at_Γ_with_the_longitudinal_shift_in_cm⁻¹": null}, "notes_on_the_results": {"notes": ["Our DFT code calculated the response to a field by perturbation theory in HSE06, for the relaxed crystal.", "Electronic permittivity ε∞, with the ions held: 3.67. Well below the gap and above the vibrations, the mean gives a refractive index of 1.915.", "Born charges in e, as means over directions: Dy +3.80, Ga1 +3.33, Ga2 +2.78 (principal values +2.61, +2.61 and +3.12), O −2.20 (principal values −2.51, −2.08 and −2.01).", "The run for the vibrations at Γ was stopped at our time limit, so neither they nor the static permittivity are given."]}, "run_times": {"this_calculation": ["Our DFT code, HSE06+D3 DFPT Γ-point phonons with their ground state, unfinished (80 atoms, 2×2×2 k-mesh): 10 h on 32 vCPUs (Intel Xeon).", "Our DFT code, HSE06 single point (80 atoms, 2×2×2 k-mesh): 10 min on 16 vCPUs (Intel Xeon).", "Our DFT code, HSE06 DFPT permittivity and Born charges with their ground state (80 atoms, 2×2×2 k-mesh): 9.8 min on 32 vCPUs (AMD EPYC).", "Together these used 328 vCPU-hours."]}}